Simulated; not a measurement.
{"formula": "CaV2O6", "space_group": "C2/m", "property": "relaxed structure and ground state", "method": {"name": "AM05", "program": "VASP 6.6.1", "in_general": "The crystal is relaxed with density functional theory in VASP, a plane-wave PAW code, using AM05, a GGA functional, with spin. DFT starts from a learned potential's guess (PET-MAD or PET-OMat) where that lies near the starting structure, and from the starting structure too where the guess goes far. A few collinear magnetic orders are tried wherever a moment survives, and the relaxation keeps the starting symmetry unless such an order lowers it. All this is at 0 K, for perfectly ordered crystals, without zero-point energy, spin–orbit coupling, a Hubbard U or long-range dispersion forces. VASP gives the energies, forces and stresses, and our own optimiser moves the atoms and the cell, with the stress corrected for the finite cutoff."}, "values": {"volume_Å3_per_atom": 15.28, "density_g_per_cm3": 2.87, "band_gap_eV": 2.79, "least_direct_gap_eV": 2.86, "magnetic_order": "none"}, "structure": {"cell": {"a": 10.774, "b": 3.619, "c": 7.171, "beta": 100.4}, "sites": [["Ca", "2a", 0, 0, 0], ["V", "4i", 0.2554, 0, 0.6777], ["O", "4i", 0.1302, 0, 0.7742], ["O", "4i", 0.2361, 0, 0.3969], ["O", "4i", 0.3841, 0, 0.8492]], "relaxed_in": "AM05", "starting_structure": "a calculated one from the Materials Project", "before_relaxation": {"space_group": "C2/m", "cell": {"a": 10.053, "b": 3.643, "c": 7.138, "beta": 104.05}, "sites": [["Ca", "2a", 0, 0, 0], ["V", "4i", 0.2327, 0, 0.6695], ["O", "4i", 0.0832, 0, 0.723], ["O", "4i", 0.2498, 0, 0.3978], ["O", "4i", 0.3567, 0, 0.8769]]}}, "notes_on_the_results": {"notes": ["Relaxed CaV₂O₆: space group C2/m, 9 atoms in the primitive cell, 15.28 Å³ per atom, 2.87 g/cm³", "Neighbours: Ca has 6 O (2 at 2.33 and 4 at 2.35 Å) [CaO₆ octahedron, angles 79 to 101°]. V has 5 O (2 at 1.62 to 1.68 and 3 at 1.89 to 1.99 Å, the nearest two 109° apart). O1 has 1 V at 1.62 Å and 1 Ca at 2.33 Å. O2 has 3 V (2 at 1.89 and 1 at 1.99 Å). O3 has 1 V at 1.68 Å and 2 Ca at 2.35 Å. The shortest V–V distance is 3.11 Å, Ca–Ca 3.62 Å and Ca–V 3.66 Å.", "DFT ends in this structure both from the starting structure and from a learned potential's guess.", "Elemental O couldn't be calculated in AM05, so there is no formation energy.", "Magnetism: no moments survive from a start with parallel spins.", "Band gap (AM05): 2.79 eV, indirect, from the zone-boundary point k = (0, 0, 0.5) to the zone-boundary point k = (0.5, 0.5, 0). The least direct gap is 2.86 eV, at the zone-boundary point k = (0, 0, 0.5). Here k is in the reciprocal axes of the conventional cell."]}, "run_times": {"this_calculation": ["VASP, AM05 single point, 3 runs (9 atoms): from 25 s (36 k-points, spin-polarised, light settings) to 73 s (162 k-points) on 16 vCPUs, summing to 2.5 min.", "The learned potential PET-OMat, finite-difference Hessian to precondition DFT's relaxation, 3 runs (9 atoms): 9 to 10 s each on 4 vCPUs, summing to 28 s.", "VASP, AM05 relaxation, 3 runs (9 atoms): from 3.1 min (24 k-points, 3 steps) to 8.4 min (36 k-points, 7 steps) on 16 vCPUs, summing to 15 min.", "VASP, AM05 single point with band energies (9 atoms, 80 k-points, bands at 205 k-points): 2.8 min on 16 vCPUs (Intel Xeon).", "Together these used 5.4 vCPU-hours."]}}